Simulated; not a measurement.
{"formula": "CrCo3Ni", "space_group": "P-1", "property": "Bader charges", "method": {"name": "r²SCAN, with Bader's analysis of the density", "program": "our DFT code", "known_error": "In our tests on over 100 crystals, our DFT code's and VASP's mean charges of an element differed by 0.01 e in the median, and by about 0.3 e at most, in perchlorates, where our DFT code's match a calculation with all the electrons."}, "notes": ["Sites are numbered by element in the order of the structure's list, and are given only where an element's atoms differ by 0.05 e or more.", "A Bader charge is not an oxidation state: in a salt it's usually smaller, and in an alloy it also counts how the atoms share the space.", "Our own script averages the atoms' charges, and gives any maximum of the density on a bond between two like atoms of a non-metal or metalloid to those atoms.", "Electrons between the atoms, as in an electride, count as an atom's unless the density has a maximum there.", "The remaining notes are on the crystal's structure and ground state.", "r²SCAN puts the magnetic metals Cr, Fe and Co too low in energy beside many of their compounds, so one that has been made can seem unstable, most of all where that element is among its competing phases.", "r²SCAN can give a metal moments that are too large, or that the real one lacks, and can choose the wrong order."], "values": {"mean_charges_e": {"Cr": 0.72, "Co": -0.15, "Ni": -0.27}, "charges_of_unlike_sites_e": {"Co1": -0.06, "Co2": -0.23, "Co3": -0.16}, "mean_basin_volumes_Å3": {"Cr": 10.0, "Co": 11.3, "Ni": 11.3}}, "structure": {"cell": {"a": 4.333, "b": 4.742, "c": 6.491, "alpha": 109.45, "beta": 89.96, "gamma": 117.03}, "sites": [["Cr", "2i", 0.141, 0.1045, 0.3428], ["Co", "2i", 0.0722, 0.3113, 0.054], ["Co", "2i", 0.2689, 0.7014, 0.4522], ["Co", "2i", 0.3283, 0.5007, 0.7554], ["Ni", "2i", 0.4629, 0.1007, 0.8535]], "relaxed_in": "r²SCAN", "starting_structure": "a calculated one from the Alexandria database"}, "ground_state": {"method": "r²SCAN", "program": "our DFT code", "energy_above_hull_meV_per_atom": 168, "magnetic_order": "ferrimagnetic"}, "run_times": {"this_property": ["Our DFT code, r²SCAN single point with Bader charges (10 atoms, 880 k-points, spin-polarised): 2.1 min on 16 vCPUs (AMD EPYC)."]}}